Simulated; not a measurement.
{"formula": "Cu2BeSiS4", "space_group": "I-42m", "property": "second-order optical susceptibility", "method": {"name": "r²SCAN perturbation theory to third order, for the electrons at low frequency with the ions held", "program": "The DFT code, with our own scripts for the figures over directions", "known_error": "In our tests on 17 crystals with gaps over 1.5 eV in r²SCAN, a main entry was typically 15% from the one measured with infrared light and at worst 3 times it, in NaNO₂, and small entries were far rougher."}, "notes": ["The response has local fields but no excitons, and keeps r²SCAN's own gap, which is about 1.9 eV on its k-mesh, though a mesh can miss the band edges.", "d is half of χ⁽²⁾, in Voigt's notation with x, y and z along a, b and c. Symmetry, and Kleinman's at low frequency, gives the entries that aren't listed, and all change sign in the inverted crystal.", "A powder's d is Kurtz and Perry's root mean square over orientations, which ignores phase matching. The largest d is a size, without its sign.", "Copper's filled 3d levels lie too high in r²SCAN, which often makes the gap far too narrow, so the electrons' response may be several times too large.", "The remaining notes are on the crystal's structure and ground state.", "r²SCAN puts Cu's and Ag's filled d levels too high, so such a compound's gap is typically 0.6 to 1.1 eV too narrow, and can close."], "caution": "The crystal's structure or ground state is in some doubt; see the notes after the results.", "values": {"powder_d_pm_per_V": 4.94, "largest_d_with_pump_and_harmonic_polarised_alike_pm_per_V": 6.75, "light_polarised_for_that_d": "at θ = 55° from z and φ = 45° from x", "d_pm_per_V": {"d14": -5.85}, "refractive_indices_for_light_polarised": {"across c": 2.513, "along c": 2.668}, "miller_ratio_pm_per_V": 0.028}, "structure": {"cell": {"a": 5.005, "c": 10.596}, "sites": [["Cu", "4d", 0, 0.5, 0.25], ["Be", "2a", 0, 0, 0], ["Si", "2b", 0, 0, 0.5], ["S", "8i", 0.2493, 0.2493, 0.1158]], "relaxed_in": "r²SCAN", "starting_structure": "a calculated one, made by putting other elements into a structure from the Materials Project or the Crystallography Open Database and relaxing it with the learned potential PET-OMat"}, "ground_state": {"method": "r²SCAN", "program": "dft", "energy_above_hull_meV_per_atom": 35, "magnetic_order": "none"}, "notes_on_the_results": {"notes": ["Miller's ratio is the powder's d over the cube of the mean linear susceptibility. The run bounds its own numerical error at 0.02 pm/V in an entry of d.", "The remaining notes are on the crystal's structure and ground state.", "The crystal lies 35 meV per atom above another structure of this formula, one from our own calculations in space group I-4."]}, "run_times": {"this_property": ["r²SCAN DFPT Raman tensors and χ⁽²⁾ with their ground state (8 atoms, 5×5×5 k-mesh, 6×6×6 k-mesh for the density and further k-points of its own for the field's response): 1.9 min on 16 vCPUs (AMD EPYC)."]}}